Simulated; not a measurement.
{"formula": "Sr4In5Sn6", "space_group": "Cmc2_1", "property": "orbital make-up of the electronic states", "method": {"name": "r²SCAN, with Löwdin's projections of the states", "program": "our DFT code", "known_error": "In our tests on 61 crystals, our DFT code and VASP agreed within 0.05 eV on a centre and 1 point on a share nine times in ten, but another choice of orbitals often changes a share by 10 to 60% of itself, and typically moves a centre by 0.1 eV, or by 0.3 for an early metal's d and 0.7 for a metal's p."}, "notes": ["Our DFT code projects the states on free atoms' orbitals, made orthogonal by Löwdin's method, and our own script averages over energy, so counts and shares are approximate.", "A shell's centre is the mean energy of the middle 80% of its filled states, over all its element's atoms, and its marks are the means around their 10% and 90% points. Its count includes its share of the bonds, so a formally empty shell has one too.", "Energies are from the Fermi level, and states are counted down to −17 eV. A shell may have gaps between its marks, so its centre is a mean and needn't be a level. Weight in a distant band can pull a mark far out, and the centre too.", "Densities of states are of both spins, and are converged to about 5%, except beside narrow peaks and in dips. Those at the Fermi level are averaged over about 0.1 eV, so beside a steep edge they take in its tail.", "The rest of the states lies in shells that aren't named, such as most elements' outer s, or in no orbital, as between the atoms. Most metals' empty p shells aren't projected on, so their neighbours' counts and shares take in part of that weight.", "The empty d shell of Sr is projected on for the shares, and not for the counts.", "The d shell of Sr is wide enough to take in part of the neighbours' states, so its weight at the Fermi level can be too high.", "These states are calculated without spin–orbit coupling, which would split In 5p and Sn 5p.", "The remaining notes are on the crystal's structure and ground state.", "r²SCAN puts grey tin, the reference for Sn, about 0.1 eV per atom too far below white tin, the metal (against the real difference in Mehl et al., arXiv:2010.07168). So a metal's formation energy can be about 0.1 eV too high for each Sn atom, as our fit to measured intermetallics also finds, with a wide scatter. That changes its energy above the hull only where elemental Sn is a competing phase."], "structure": {"cell": {"a": 4.848, "b": 21.815, "c": 17.885}, "sites": [["Sr", "4a", 0, 0.0142, 0], ["Sr", "4a", 0, 0.0385, 0.2706], ["Sr", "4a", 0, 0.1607, 0.806], ["Sr", "4a", 0, 0.1803, 0.4499], ["In", "4a", 0, 0.1507, 0.1323], ["In", "4a", 0, 0.3017, 0.1236], ["In", "4a", 0, 0.3442, 0.7783], ["In", "4a", 0, 0.3609, 0.4806], ["In", "4a", 0, 0.4409, 0.1888], ["Sn", "4a", 0, 0.1106, 0.6157], ["Sn", "4a", 0, 0.2141, 0.9885], ["Sn", "4a", 0, 0.2318, 0.2668], ["Sn", "4a", 0, 0.4259, 0.91], ["Sn", "4a", 0, 0.4291, 0.6335], ["Sn", "4a", 0, 0.4493, 0.3558]], "relaxed_in": "r²SCAN", "starting_structure": "a calculated one from the Alexandria database"}, "values": {"filled_shells": {"In 5s": {"electrons_per_atom": 1.2, "centre_eV": -5.6, "lower_mark_eV": -9.0, "upper_mark_eV": -1.7}, "In 5p": {"electrons_per_atom": 2.0, "centre_eV": -3.47, "lower_mark_eV": -8.2, "upper_mark_eV": -1.0}, "Sn 5s": {"electrons_per_atom": 1.5, "centre_eV": -7.26, "lower_mark_eV": -9.1, "upper_mark_eV": -3.3}, "Sn 5p": {"electrons_per_atom": 3.2, "centre_eV": -2.27, "lower_mark_eV": -5.6, "upper_mark_eV": -0.7}}, "states_at_the_fermi_level_per_eV_per_atom": 0.26, "mean_states_per_eV_per_atom_in_ranges_from_the_fermi_level": {"−1.5 to 0 eV": 0.45, "−0.3 to 0 eV": 0.3, "0 to 0.3 eV": 0.26, "0 to 1.5 eV": 0.41}, "shares_at_the_fermi_level_percent": {"Sn 5p": 38, "Sr 4d": 19, "In 5p": 18, "In 5s": 17, "Sn 5s": 3, "the rest": 4}, "states_at_the_fermi_level_per_eV_per_atom_of_its_element": {"Sr 4d": 0.19, "In 5s": 0.13, "In 5p": 0.14, "Sn 5s": 0.022, "Sn 5p": 0.25}}, "ground_state": {"method": "r²SCAN", "program": "our DFT code", "energy_above_hull_meV_per_atom": 24, "magnetic_order": "none"}, "notes_on_the_results": {"notes": ["Within 1.5 eV of the Fermi level the density of states, per eV and atom and averaged over about 0.1 eV, is highest (0.70) at the lower end of that range. Within 1.5 eV of the Fermi level it is lowest (0.25) at +0.20 eV."]}, "run_times": {"this_property": ["Our DFT code, r²SCAN single point with density of states, 2 runs (30 atoms, 192 k-points, 784-point k-mesh for the density of states): 22 to 29 min each on 16 vCPUs (Intel Xeon).", "Of these, the runs added for the analysis of the shells (methods run: r²SCAN) used 7.8 vCPU-hours.", "Of these, the runs added for the analysis of the Fermi level (methods run: r²SCAN) used 5.9 vCPU-hours.", "A calculation may also rest on runs that weren't added for it."]}}